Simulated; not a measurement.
{"formula": "Sr3CaGe2", "space_group": "Ibam", "property": "surface energy and band edges", "of": {"face": "(1 2 1)", "termination": "Sr, with Sr at 1.10 Å beneath it as cut"}, "method": {"name": "r²SCAN on a slab", "program": "dft"}, "notes": ["The cut isn't flat, but goes round some atoms.", "The slab is bare and stoichiometric. A learned potential (PET-OMat) chose its cut and starting positions, from which r²SCAN relaxed it, with its middle held."], "caution": "Some of these results are doubtful; see the notes after them.", "structure": {"cell": {"a": 7.453, "b": 15.444, "c": 7.129}, "sites": [["Sr", "4a", 0, 0, 0.25], ["Sr", "8j", 0.1928, 0.3107, 0], ["Ca", "4b", 0.5, 0, 0.25], ["Ge", "8j", 0.2313, 0.6135, 0]], "relaxed_in": "r²SCAN", "starting_structure": "a calculated one from the Alexandria database", "slab": {"atoms": 60, "thickness_A": 21.4, "surface_cell": {"a": 9.29, "b": 10.31, "gamma": 88.6}}}, "values": {"surface_energy_J_per_m2": null, "ionisation_energy_eV": null, "electron_affinity_eV": null}, "ground_state": {"method": "r²SCAN", "program": "dft", "energy_above_hull_meV_per_atom": 68, "magnetic_order": "none"}, "notes_on_the_results": {"notes": ["More than 3.5 Å below the face, neighbouring atoms move 0.9 Å against each other as the slab relaxes, so it may no longer be a piece of this crystal. So its figures are unreliable, and none is given as a value.", "The cut breaks 4.2 Sr–Ge (3.10 to 3.20 Å) and 2.1 Ca–Ge (3.04 Å) bonds per nm², besides 11.5 Sr–Sr (3.56 to 4.12 Å), 4.2 Sr–Ca (3.71 to 3.73 Å), 4.2 Sr–Ge (3.76 Å) and 1.0 Ca–Ca (3.56 Å) contacts, for the two new faces together.", "The remaining notes are on the crystal's structure and ground state.", "At its size, the gap in r²SCAN is typically 20 to 40% too narrow, by our tests, and can be under half the real one."], "on_the_method": {"known_error": "None applies, since it gives no value."}}, "run_times": {"this_property": ["The learned potential PET-OMat, first guess at the structure, which DFT may not use (12 atoms): 14 s on 4 vCPUs (AMD EPYC).", "The learned potential PET-OMat, screening and relaxations of candidate slabs, 3 runs (at most 128 atoms): from 46 s (1 face) to 5.2 min (12 faces) on 16 vCPUs (AMD EPYC), summing to 7.2 min.", "r²SCAN relaxation in a fixed cell, 9 runs (cell with vacuum): from 18 s (24 atoms, 12 k-points, 4 steps) to 4.1 min (60 atoms, 9 k-points, 8 steps) on 16 vCPUs, summing to 12 min.", "r²SCAN single point, 10 runs: from 13 s (36 atoms, 4 k-points, cell with vacuum) to 49 s (60 atoms, 12 k-points, cell with vacuum) on 16 vCPUs, summing to 5.8 min.", "r²SCAN single point, 4 runs: from 36 s (12 atoms, 80 k-points) to 76 s (24 atoms, 16 k-points, cell with vacuum) on 4 vCPUs (Intel Xeon), summing to 3.7 min.", "r²SCAN single point with band energies, 4 runs (cell with vacuum): from 41 s (36 atoms, 16 k-points, bands at 16 k-points) to 95 s (60 atoms, 12 k-points, bands at 14 k-points) on 16 vCPUs, summing to 5.3 min.", "r²SCAN single point with band energies, 2 runs (12 atoms, 48 k-points, bands at 1 k-point): 32 to 35 s each on 4 vCPUs (Intel Xeon).", "HSE06 single point, 4 runs: from 20 s (12 atoms, 48 k-points) to 1.9 min (24 atoms, 9 k-points, cell with vacuum) on 16 vCPUs, summing to 4.6 min.", "Together these used 9.8 vCPU-hours.", "These runs were for 4 cuts of its faces together."]}}